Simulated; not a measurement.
{"formula": "B6O", "space_group": "R-3m", "property": "relaxed structure and ground state", "method": {"name": "optB86b-vdW", "program": "VASP 6.6.1", "in_general": "The crystal is relaxed with density functional theory in VASP, a plane-wave PAW code, using optB86b-vdW, a nonlocal van der Waals functional, with spin. DFT starts from a learned potential's guess (PET-MAD or PET-OMat) where that lies near the starting structure, and from the starting structure too where the guess goes far. A few collinear magnetic orders are tried wherever a moment survives, and the relaxation keeps the starting symmetry unless such an order lowers it. All this is at 0 K, for perfectly ordered crystals, without zero-point energy, spin–orbit coupling or a Hubbard U. VASP gives the energies, forces and stresses, and our own optimiser moves the atoms and the cell, with the stress corrected for the finite cutoff."}, "structure": {"cell": {"a": 5.389, "c": 12.298}, "sites": [["B", "18h", 0.1105, 0.8895, 0.3873], ["B", "18h", 0.1582, 0.8418, 0.1403], ["O", "6c", 0, 0, 0.1211]], "relaxed_in": "optB86b-vdW", "starting_structure": "a measured one from the Crystallography Open Database", "before_relaxation": {"space_group": "R-3m", "cell": {"a": 5.374, "c": 12.331}, "sites": [["B", "18h", 0.1123, 0.8877, 0.3877], ["B", "18h", 0.152, 0.848, 0.138], ["O", "6c", 0, 0, 0.125]]}}, "values": {"volume_Å3_per_atom": 7.36, "density_g_per_cm3": 2.6, "formation_energy_eV_per_atom": -0.736, "band_gap_eV": 1.97, "least_direct_gap_eV": 1.97, "magnetic_order": "none"}, "measured": ["Measured at an unlisted temperature: a = 5.374 Å and c = 12.331 Å (AIP Conference Proceedings 231, 201, 1991; COD 1540089). The relaxed volume is 0.3% larger. In the measured cell, the relaxed fractional coordinates put every atom within 0.07 Å of its measured place."], "notes_on_the_results": {"notes": ["Relaxed B₆O: space group R-3m, 14 atoms in the primitive cell, 7.36 Å³ per atom, 2.60 g/cm³", "Neighbours: B1 has 6 B at 1.69 to 1.81 Å. B2 has 1 O at 1.49 Å and 5 B (2 at 1.76, 2 at 1.78 and 1 at 1.81 Å). O has 3 B at 1.49 Å.", "Formation energy: −0.736 eV per atom, from α-rhombohedral B (space group R-3m) and O₂ molecules.", "Magnetism: no moments survive from a start with parallel spins.", "Band gap (optB86b-vdW): 1.97 eV, direct, at the zone-boundary point k = (0, 0, 1.5). Here k is in the reciprocal axes of the conventional cell."]}, "run_times": {"this_calculation": ["VASP, optB86b-vdW single point, 2 runs (14 atoms): 22 s (4×4×4 k-mesh, spin-polarised, light settings) and 31 s (6×6×6 k-mesh) on 16 vCPUs (Intel Xeon).", "The learned potential PET-OMat, finite-difference Hessian to precondition DFT's relaxation (14 atoms): 7 s on 4 vCPUs (Intel Xeon).", "VASP, optB86b-vdW relaxation (14 atoms, 4×4×4 k-mesh, 3 steps): 59 s on 16 vCPUs (AMD EPYC).", "VASP, optB86b-vdW single point with band energies (14 atoms, 108 k-points, bands at 68 k-points): 40 s on 16 vCPUs (Intel Xeon).", "Together these used 41 vCPU-minutes."]}}